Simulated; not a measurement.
{"formula": "Cu2MgSnTe4", "space_group": "I-42m", "property": "relaxed structure and formation energy", "method": {"name": "r²SCAN+rVV10", "program": "dft", "known_error": "On compounds with a large volume per atom in our tests, it missed measured formation enthalpies by 0.06 eV per atom and volumes by 1.7% on average. Its competing phases and elements may have used any of our builds. Put on one zero, their energies agreed within 0.13 meV per atom in nine of ten, but about one magnetic run in fifty ended in another state."}, "notes": ["A learned potential took the relaxation's first steps, and DFT finished it. No distortion of lower symmetry was looked for, except any that an order of spins or orbitals brings, so the crystal may be unstable against one.", "The values with spin–orbit coupling rest on a further run, with no atom moved. All the others leave it out.", "The hull is built from a list of measured and predicted phases of these elements, in the same method. Most of those were relaxed by a learned potential and then loosely by DFT, which in a few left the potential's cell as it was.", "In our tests the cohesive energies of 22 transition metals missed by 0.4 eV per atom on average, and a compound carries its elements' errors in proportion.", "The formation energy is relative to fcc Cu, hcp Mg, grey Sn and trigonal Te.", "Our list of phases has no other structure of this formula, so none was compared.", "Its two gaps alone don't show whether spin–orbit coupling has inverted the bands.", "r²SCAN+rVV10 puts Cu's and Ag's filled d levels too high, so such a compound's gap is typically 0.6 to 1.1 eV too narrow, and can close.", "With spin–orbit coupling a gap in r²SCAN+rVV10 is usually too narrow, unless the bands are inverted, so it needn't be nearer the real one than the gap without."], "caution": "Some of these results are doubtful; see the notes after them.", "values": {"formation_energy_eV_per_atom": -0.356, "energy_above_hull_meV_per_atom": 28, "cohesive_energy_eV_per_atom": 3.3, "band_gap_eV": 0.4, "gap_is_direct": true, "least_direct_gap_eV": 0.4, "density_g_per_cm3": 5.49, "volume_Å3_per_atom": 29.52, "magnetic_order": "none", "formation_energy_with_spin_orbit_eV_per_atom": -0.349, "band_gap_with_spin_orbit_eV": 0.24, "least_direct_gap_with_spin_orbit_eV": 0.24, "dimensions_of_bonding": 3, "is_polar": false, "nearest_neighbours_Å": {"Cu–Te": 2.57, "Mg–Te": 2.79, "Sn–Te": 2.79}, "neighbours": {"Cu": "4 Te at 2.57 Å [CuTe₄ tetrahedron, angles 106 to 117°]", "Mg": "4 Te at 2.79 Å [MgTe₄ tetrahedron, angles 103 to 113°]", "Sn": "4 Te at 2.79 Å [SnTe₄ tetrahedron, angles 104 to 113°]", "Te": "2 Cu at 2.57 Å, 1 Mg at 2.79 Å and 1 Sn at 2.79 Å"}, "lowest_mixture_of_other_formulas": [{"formula": "Cu5Sn2Te7", "space_group": "C2", "share_of_atoms": 0.7, "formation_energy_eV_per_atom": -0.16, "structure_is_from": "the Materials Project"}, {"formula": "MgTe", "space_group": "P6_3mc", "share_of_atoms": 0.25, "formation_energy_eV_per_atom": -1.029, "structure_is_from": "the Materials Project"}, {"formula": "SnTe", "space_group": "Fm-3m", "share_of_atoms": 0.05, "formation_energy_eV_per_atom": -0.283, "structure_is_from": "the Materials Project"}], "energy_above_that_mixture_meV_per_atom": 28}, "structure": {"cell": {"a": 6.197, "c": 12.299}, "sites": [["Cu", "4d", 0, 0.5, 0.25], ["Mg", "2a", 0, 0, 0], ["Sn", "2b", 0, 0, 0.5], ["Te", "8i", 0.2497, 0.2497, 0.1405]], "relaxed_in": "r²SCAN+rVV10", "before_relaxation": {"source": "a calculated one from the Open Quantum Materials Database", "space_group": "I-42m", "cell": {"a": 6.262, "c": 12.397}, "sites": [["Cu", "4d", 0, 0.5, 0.25], ["Mg", "2a", 0, 0, 0], ["Sn", "2b", 0, 0, 0.5], ["Te", "8i", 0.2489, 0.2489, 0.1414]]}}, "notes_on_the_results": {"notes": ["With a gap as narrow as this crystal's, r²SCAN+rVV10 can put the wrong valley lowest, as it does in Ge.", "Through its 4 Te, Cu shares corners with 4 Cu (Cu–Te–Cu 117°), 4 Mg and 4 Sn. Through its 4 Te, Mg shares corners with 8 Cu and 4 Sn. Through its 4 Te, Sn shares corners with 8 Cu and 4 Mg.", "No moments survive from a start with parallel spins.", "The band gap is direct, at Γ."]}, "run_times": {"relaxation_and_ground_state": ["The learned potential PET-MAD, first guess at the structure, which DFT may not use (8 atoms): 10 s on 4 vCPUs (AMD EPYC).", "r²SCAN+rVV10 single point, 6 runs (8 atoms): from 8 s (75 k-points, light settings) to 24 s (36 k-points, spin-polarised) on 4 vCPUs, summing to 79 s.", "r²SCAN+rVV10 relaxation (8 atoms, 75 k-points, 5 steps): 15 s on 4 vCPUs (Intel Xeon Platinum 8488C).", "r²SCAN+rVV10 single point with band energies, 2 runs (8 atoms, 5×5×5 k-mesh): 17 s (bands at 61 k-points) and 17 s (bands at 7 k-points) on 4 vCPUs.", "r²SCAN+rVV10+SOC single point with band energies, 2 runs (8 atoms, 75 k-points): 42 s (bands at 8 k-points) and 49 s (with a search for the band edges over many further k-points) on 4 vCPUs (Intel Xeon 6975P-C).", "Together these used 15 vCPU-minutes."]}}